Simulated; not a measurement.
{"formula": "AgTe5", "space_group": "Cm", "property": "orbital make-up of the electronic states", "method": {"name": "r²SCAN+rVV10, with Löwdin's projections of the states", "program": "our DFT code", "known_error": "In our tests on 61 crystals, our DFT code and VASP agreed within 0.05 eV on a centre and 1 point on a share nine times in ten, but another choice of orbitals often changes a share by 10 to 60% of itself, and typically moves a centre by 0.1 eV, or by 0.3 for an early metal's d and 0.7 for a metal's p."}, "notes": ["Our DFT code projects the states on free atoms' orbitals, made orthogonal by Löwdin's method, and our own script averages over energy, so counts and shares are approximate.", "A shell's centre is the mean energy of the middle 80% of its filled states, over all its element's atoms, and its marks are the means around their 10% and 90% points. Its count includes its share of the bonds, so a formally empty shell has one too.", "Energies are from the Fermi level, and states are counted down to −12 eV, or −17 for Te 5s and Te 5p. A shell may have gaps between its marks, so its centre is a mean and needn't be a level. Weight in a distant band can pull a mark far out, and the centre too.", "Densities of states are of both spins, and are converged to about 5%, except beside narrow peaks and in dips. Those at the Fermi level are averaged over about 0.1 eV, so beside a steep edge they take in its tail.", "The rest of the states lies in shells that aren't named, such as most elements' outer s, or in no orbital, as between the atoms. Most metals' empty p shells aren't projected on, so their neighbours' counts and shares take in part of that weight.", "These states are calculated without spin–orbit coupling, which would split Te 5p."], "structure": {"cell": {"a": 13.223, "b": 3.986, "c": 9.232, "beta": 122.49}, "sites": [["Ag", "2a", 0, 0, 0], ["Te", "2a", 0.1082, 0, 0.823], ["Te", "2a", 0.4109, 0, 0.111], ["Te", "2a", 0.435, 0, 0.5789], ["Te", "2a", 0.6157, 0, 0.4329], ["Te", "2a", 0.7676, 0, 0.3054]], "relaxed_in": "r²SCAN+rVV10", "starting_structure": "a calculated one from the Alexandria database"}, "values": {"filled_shells": {"Ag 4d": {"electrons_per_atom": 9.9, "centre_eV": -3.95, "lower_mark_eV": -4.7, "upper_mark_eV": -2.7}, "Te 5s": {"electrons_per_atom": 1.9, "centre_eV": -11.12, "lower_mark_eV": -13.1, "upper_mark_eV": -6.6}, "Te 5p": {"electrons_per_atom": 4.1, "centre_eV": -2.78, "lower_mark_eV": -6.0, "upper_mark_eV": -0.6}}, "states_at_the_fermi_level_per_eV_per_atom": 0.38, "mean_states_per_eV_per_atom_in_ranges_from_the_fermi_level": {"−1.5 to 0 eV": 0.79, "−0.3 to 0 eV": 0.59, "0 to 0.3 eV": 0.22, "0 to 1.5 eV": 0.24}, "shares_at_the_fermi_level_percent": {"Te 5p": 89, "Te 5s": 4, "Ag 4d": 4, "the rest": 3}, "states_at_the_fermi_level_per_eV_per_atom_of_its_element": {"Ag 4d": 0.086, "Te 5s": 0.018, "Te 5p": 0.41}}, "ground_state": {"method": "r²SCAN+rVV10", "program": "our DFT code", "energy_above_hull_meV_per_atom": 114, "magnetic_order": "none"}, "notes_on_the_results": {"notes": ["Within 1.5 eV of the Fermi level the density of states, per eV and atom and averaged over about 0.1 eV, is highest (0.97) at the upper end of that range. Within 1.5 eV of the Fermi level it is lowest (0.060) at +1.05 eV.", "The remaining notes are on the crystal's structure and ground state.", "Another structure of this formula, one from Alexandria in space group Cmcm, lies 90 meV per atom below the crystal."]}, "run_times": {"this_property": ["Our DFT code, r²SCAN+rVV10 single point with density of states (6 atoms, 10×10×10 k-mesh, 18×18×18 k-mesh for the density of states): 6.1 min on 16 vCPUs (Intel Xeon)."]}}